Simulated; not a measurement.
{"title": "The residual resistivity of Al3Lu (L12) with Lu on sites of Al, 5.8 for each 100 of all its sites, which is 8% of its Al sites", "composition, at.%": {"Lu": 30.8, "Al": 69.2}, "the perfect crystal": "Al3Lu (L12), Pm-3m (221)", "series": ["The residual resistivity of Al3Lu (L12) with Lu on sites of Al", "The residual resistivity of Al3Lu (L12) with defects, about 6 for each 100 of all the crystal's sites", "The residual resistivity of aluminides with the other element on sites of Al, about 6 for each 100 of all the crystal's sites"], "method": "The Kubo–Greenwood formula, summed by our own script on the levels and velocities of plane-wave PAW DFT in VASP 6.6.1, in r²SCAN, PBEsol and LDA, all on structures that PBEsol relaxed at 400 eV on 2×2×2 k-points. Each method has one self-consistent run on each cell, on 8 other inequivalent k-points, at 400 eV, with a Gaussian smearing of 0.1 eV and the PBE PAW datasets Al and Lu_3. The runs have no spin, and no moments were tried. A periodic cell conducts perfectly by itself, so each one's conductivity, as a mean over directions, was summed with an added scattering rate η of 0.1 to 0.5 eV (a Lorentzian's half width), and fitted to 1/(ρ + aη) + cη. The result is the cells' mean ρ, and the extrapolation is our own. The atoms are at rest, so it leaves out phonons, as well as grain boundaries, surfaces, spin–orbit coupling and localisation beyond the cell.", "structures found by": "Three supercells of different shapes each had 52 Lu and 156 Al sites. In each, 12 random Al atoms were replaced by Lu. Each cell was shaken and relaxed on the learned potential PET-MAD, and PBEsol then relaxed its atoms and its cell. The disorder is frozen in, and wasn't annealed. We didn't calculate whether the crystal would hold so much, or would hold it in this form, so a real film may instead have other defects, clusters or a second phase.", "our tests": "We compared about 680 of our results with about 3 defects for each 100 sites, in PBEsol, with the dilute limit by another method and program, which they needn't match exactly. In hosts with ample carriers, about 530 defects with no spin gave a median of 0.99 times that limit, with four fifths between 0.78 and 1.22 times, and all between 0.3 and 2.5. Another 70 weak scatterers, whose limit is under 5 µΩ·cm, gave 0.8 to 2.3 times, and 34 that were run with spin 0.2 to 1.9. In semimetals and other hosts with few carriers, 46 gave 0.1 to 3.3 times. That leaves out the cases that we call unresolved and ten whose guests lay in another place, and no larger amount was compared. The functionals share these errors, so their spread is no bound on them.", "lab check": "This method narrowly passed its lab check on crystals. r²SCAN (or PBEsol, for three with moments) was off by a factor of 1.32 on average, where our limit for passing is 1.35, against the measured residual resistivities of 21 crystals with 2 to 26% of vacancies or solutes. It gave 0.6 to 1.3 times the measured value, but 3.5 times for one nitride whose perfect crystal is unstable. It put in the right order all ten pairs that differ only in amount, and whose measured values differ by over 20%. None had interstitials or exchanged atoms, and none was of NiAl, TiN, Ru, Mo, Rh or Ir.", "results": {"r²SCAN": {"the residual resistivity, in µΩ·cm": 71.1, "the same from each cell alone, µΩ·cm": [71.6, 80.7, 61.1], "the same from η of 0.2 to 0.6 eV, µΩ·cm": 74.2, "the same for the perfect crystal, which should give zero, µΩ·cm": 0.4, "states at the Fermi level, per eV and atom": 0.4, "the perfect crystal's states there": 0.29}, "PBEsol": {"the residual resistivity, in µΩ·cm": 70.9, "the same from each cell alone, µΩ·cm": [71.5, 80.4, 60.8], "the same from η of 0.2 to 0.6 eV, µΩ·cm": 74.1, "the same for the perfect crystal, which should give zero, µΩ·cm": 0.9, "states at the Fermi level, per eV and atom": 0.44, "the perfect crystal's states there": 0.34}, "LDA": {"the residual resistivity, in µΩ·cm": 72.4, "the same from each cell alone, µΩ·cm": [72.9, 81.9, 62.4], "the same from η of 0.2 to 0.6 eV, µΩ·cm": 75.7, "the same for the perfect crystal, which should give zero, µΩ·cm": 1.0, "states at the Fermi level, per eV and atom": 0.44, "the perfect crystal's states there": 0.34}}, "the methods' range, as % of their mean": 2, "the resistivity over the number of defects for each 100 of all the sites, µΩ·cm": {"r²SCAN": 12, "PBEsol": 12, "LDA": 13}, "each element's rough share of the states at the Fermi level within the atoms' spheres, in r²SCAN, %": {"Lu": 75, "Al": 25}, "the relaxed cells, in PBEsol": {"density, g/cm³": 6.36, "the perfect crystal's density, g/cm³": 5.88, "swelling over the perfect crystal with as many sites, % by volume (unsure by 0.5 points or more)": 4.8, "the largest principal strain of any cell against the perfect crystal, at equal volumes, % (unsure by up to 2 points)": 0.4, "rms move of the atoms from their sites, Å": 0.16, "shortest and typical distance from an atom of the first element to the nearest of the second, Å": {"Lu–Lu": [2.94, 3.12], "Lu–Al": [2.81, 2.93], "Al–Al": [2.67, 2.87]}}, "the first cell": {"vectors, Å": [[-0.007, -12.738, -8.449], [0.005, -8.503, 12.689], [-16.858, -0.003, -0.009]], "atoms, Å": [["Al", -12.72, -14.87, 2.11], ["Al", -10.57, -14.86, 0.07], ["Al", -10.58, -17.03, 2.14], ["Al", -12.61, -14.85, 6.35], ["Al", -10.53, -17.06, 6.32], ["Al", -12.57, -10.65, -2.1], ["Al", -10.5, -10.67, -4.23], ["Al", -10.55, -12.78, -2.2], ["Al", -12.65, -10.63, 2.09], ["Al", -10.55, -10.63, -0.03], ["Al", -10.56, -12.7, 2.1], ["Al", -12.64, -10.58, 6.34], ["Al", -10.59, -10.61, 4.22], ["Al", -10.57, -12.66, 6.36], ["Al", -12.63, -10.61, 10.63], ["Al", -10.52, -10.62, 8.45], ["Al", -10.55, -4.28, -2.06], ["Al", -12.59, -6.4, -2.11], ["Al", -10.56, -14.88, 8.44], ["Al", -10.54, -8.5, -2.11], ["Al", -12.63, -6.37, 2.07], ["Al", -10.51, -6.39, -0.03], ["Al", -10.51, -8.5, 2.08], ["Al", -12.42, -6.37, 6.35], ["Al", -10.48, -6.36, 4.14], ["Al", -10.53, -8.6, 6.35], ["Al", -12.68, -19.11, 2.15], ["Al", -10.52, -6.34, 8.56], ["Al", -10.54, -8.5, 10.66], ["Al", -12.87, -2.15, 2.11], ["Al", -10.53, -2.13, 0.16], ["Al", -10.52, -4.45, 2.05], ["Al", -12.61, -14.88, -2.17], ["Al", -10.51, -16.89, -2.16], ["Al", -12.68, -10.64, -6.37], ["Al", -10.55, -19.14, 4.23], ["Al", -10.52, -12.55, -6.37], ["Al", -8.39, -14.78, 2.14], ["Al", -6.32, -14.83, 0.03], ["Al", -6.28, -16.96, 2.13], ["Al", -8.46, -14.9, 6.37], ["Al", -6.3, -17.08, 6.36], ["Al", -8.44, -10.62, -2.15], ["Al", -6.31, -10.56, -4.2], ["Al", -6.32, -12.72, -2.06], ["Al", -8.57, -10.62, 2.04], ["Al", -6.33, -10.61, -0.15], ["Al", -8.37, -10.58, 6.47], ["Al", -6.27, -10.61, 4.38], ["Al", -6.28, -12.66, 6.44], ["Al", -8.67, -10.65, 10.61], ["Al", -6.35, -4.59, -2.15], ["Al", -8.46, -6.42, -2.09], ["Al", -6.3, -14.91, 8.33], ["Al", -6.32, -8.51, -2.14], ["Al", -8.41, -6.46, 2.08], ["Al", -6.33, -6.48, -0.04], ["Al", -6.31, -8.62, 2.09], ["Al", -6.34, -6.48, 4.17], ["Al", -6.31, -8.57, 6.43], ["Al", -8.44, -19.11, 2.14], ["Al", -6.31, -6.34, 8.49], ["Al", -6.29, -8.24, 10.58], ["Al", -8.01, -2.11, 2.08], ["Al", -6.25, -2.13, -0.49], ["Al", -6.29, -4.59, 2.04], ["Al", -8.46, -14.89, -2.13], ["Al", -6.32, -14.85, -3.94], ["Al", -6.36, -16.92, -2.04], ["Al", -8.43, -10.6, -6.33], ["Al", -6.28, -19.08, 4.21], ["Al", -6.27, -12.42, -6.36], ["Al", -4.2, -14.82, 2.14], ["Al", -2.09, -14.87, 0.04], ["Al", -2.11, -16.92, 2.08], ["Al", -4.15, -14.86, 6.35], ["Al", -2.11, -14.84, 4.2], ["Al", -2.1, -16.82, 6.31], ["Al", -4.22, -10.61, -2.1], ["Al", -2.13, -10.68, -4.03], ["Al", -2.1, -12.79, -2.1], ["Al", -4.06, -10.61, 2.12], ["Al", -2.09, -10.64, 0.0], ["Al", -2.08, -12.75, 2.11], ["Al", -4.26, -10.59, 6.41], ["Al", -2.08, -10.59, 4.25], ["Al", -2.09, -12.74, 6.32], ["Al", -3.73, -10.62, 10.55], ["Al", -2.11, -10.59, 8.16], ["Al", -2.09, -4.55, -2.08], ["Al", -4.21, -6.48, -2.12], ["Al", -2.09, -6.4, -4.24], ["Al", -2.11, -8.52, -2.07], ["Al", -4.19, -6.44, 2.1], ["Al", -2.13, -6.43, 0.03], ["Al", -2.13, -8.53, 2.12], ["Al", -4.26, -6.38, 6.35], ["Al", -2.13, -6.37, 4.22], ["Al", -2.1, -8.45, 6.3], ["Al", -4.21, -19.03, 2.1], ["Al", -2.11, -6.29, 8.41], ["Al", -2.08, -8.21, 10.53], ["Al", -2.17, -2.2, 0.27], ["Al", -2.22, -4.25, 2.14], ["Al", -4.17, -14.88, -2.1], ["Al", -2.21, -14.92, -4.27], ["Al", -2.12, -16.98, -2.11], ["Al", -4.05, -10.61, -6.33], ["Al", -2.1, -19.04, 4.08], ["Al", -2.19, -12.94, -6.28], ["Al", -16.83, -14.85, 2.08], ["Al", -14.75, -14.88, -0.03], ["Al", -14.74, -16.96, 2.09], ["Al", -0.03, -14.85, 6.34], ["Al", -14.73, -14.85, 4.29], ["Al", -14.79, -17.05, 6.36], ["Al", -0.04, -10.66, -2.09], ["Al", -14.81, -10.64, -4.28], ["Al", -14.75, -12.73, -2.1], ["Al", -0.01, -10.65, 2.13], ["Al", -14.75, -10.65, 0.08], ["Al", -14.76, -12.74, 2.09], ["Al", -16.82, -10.57, 6.3], ["Al", -14.76, -10.57, 4.2], ["Al", -14.74, -12.61, 6.36], ["Al", -14.79, -10.57, 8.53], ["Al", -14.8, -4.16, -2.09], ["Al", -0.01, -6.42, -2.09], ["Al", -0.04, -6.36, 2.13], ["Al", -14.75, -6.37, 0.01], ["Al", -14.75, -8.52, 2.1], ["Al", -0.07, -6.34, 6.32], ["Al", -14.78, -6.37, 4.1], ["Al", -16.8, -19.05, 2.12], ["Al", -14.72, -6.35, 8.55], ["Al", -14.78, -8.53, 10.59], ["Al", -16.84, -2.16, 2.12], ["Al", -14.81, -2.14, -0.05], ["Al", -14.78, -4.28, 2.1], ["Al", -0.02, -14.9, -2.09], ["Al", -14.75, -14.91, -4.17], ["Al", -14.75, -4.34, 6.33], ["Al", -14.79, -19.13, 4.25], ["Al", -14.81, -12.75, -6.36], ["Lu", -12.64, -16.99, 0.0], ["Lu", -12.71, -17.05, 4.25], ["Lu", -10.53, -14.84, 4.23], ["Lu", -12.72, -12.7, -4.25], ["Lu", -12.65, -12.76, -0.02], ["Lu", -12.72, -12.67, 4.22], ["Lu", -12.59, -12.64, 8.5], ["Lu", -12.53, -8.59, -4.28], ["Lu", -12.58, -8.51, 0.06], ["Lu", -12.57, -8.47, 4.13], ["Lu", -12.56, -8.49, 8.56], ["Lu", -12.65, -4.24, 0.01], ["Lu", -12.69, -4.33, 4.2], ["Lu", -10.48, -14.86, -4.58], ["Lu", -12.67, -12.75, -8.43], ["Lu", -8.44, -16.91, 0.11], ["Lu", -8.43, -17.11, 4.22], ["Lu", -6.34, -14.84, 4.32], ["Lu", -8.31, -12.69, -4.25], ["Lu", -8.52, -12.74, -0.09], ["Lu", -6.3, -12.54, 2.08], ["Lu", -8.48, -12.56, 4.32], ["Lu", -8.5, -12.82, 8.49], ["Lu", -6.25, -10.66, 8.9], ["Lu", -8.45, -8.5, -4.22], ["Lu", -8.44, -8.54, -0.03], ["Lu", -8.43, -8.62, 4.16], ["Lu", -8.46, -6.38, 6.35], ["Lu", -8.47, -8.5, 8.57], ["Lu", -8.37, -4.26, -0.01], ["Lu", -8.3, -4.26, 4.11], ["Lu", -8.37, -12.74, -8.45], ["Lu", -4.21, -16.96, -0.01], ["Lu", -4.14, -17.01, 4.24], ["Lu", -4.25, -12.69, -4.14], ["Lu", -4.14, -12.74, -0.06], ["Lu", -4.09, -12.66, 4.29], ["Lu", -4.09, -12.83, 8.5], ["Lu", -4.18, -8.52, -4.24], ["Lu", -4.21, -8.55, 0.0], ["Lu", -4.21, -8.51, 4.23], ["Lu", -4.12, -8.41, 8.47], ["Lu", -4.23, -4.36, -0.12], ["Lu", -4.67, -2.15, 2.07], ["Lu", -4.28, -4.35, 4.29], ["Lu", -4.16, -21.17, 4.15], ["Lu", -16.85, -16.98, -0.01], ["Lu", -16.85, -16.9, 4.16], ["Lu", -0.02, -12.86, -4.16], ["Lu", -16.86, -12.77, -0.01], ["Lu", -16.84, -12.75, 4.22], ["Lu", -0.07, -12.72, 8.41], ["Lu", -0.42, -10.62, 10.58], ["Lu", -0.1, -8.53, -4.23], ["Lu", -14.73, -14.82, 8.43], ["Lu", -14.74, -8.57, -2.06], ["Lu", -0.06, -8.52, 0.1], ["Lu", -0.05, -8.48, 4.15], ["Lu", -14.7, -8.35, 6.33], ["Lu", -0.05, -8.4, 8.46], ["Lu", -0.04, -4.32, 0.08], ["Lu", -0.02, -4.24, 4.22], ["Lu", -0.04, -8.51, 12.68], ["Lu", -0.28, -10.64, -6.33]]}, "run_times": ["relaxations with the learned potential PET-MAD, and not DFT, 4 runs (208 atoms): 25 to 655 s each on 4 vCPUs (AMD EPYC, Intel Xeon).", "PBEsol relaxation, in VASP, 6 runs (208 atoms): 726 to 6,052 s each on 32 vCPUs (AMD EPYC, Intel Xeon).", "r²SCAN single point with optical matrix elements, in VASP, 6 runs (208 atoms): 2,988 to 4,263 s each on 32 vCPUs (AMD EPYC, Intel Xeon).", "PBEsol single point with optical matrix elements, in VASP, 6 runs (208 atoms): 1,538 to 2,464 s each on 32 vCPUs (AMD EPYC, Intel Xeon).", "LDA single point with optical matrix elements, in VASP, 6 runs (208 atoms): 1,355 to 2,316 s each on 32 vCPUs (AMD EPYC, Intel Xeon)."]}